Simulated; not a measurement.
{"formula": "Yb2MgSi2", "space_group": "P4/mbm", "property": "relaxed structure and formation energy", "method": {"name": "r²SCAN", "program": "our DFT code", "known_error": "On alloys and other crystals with few anions or none in our tests, it missed measured formation enthalpies by 0.05 eV per atom and volumes by 1.5% on average."}, "notes": ["A learned potential took the relaxation's first steps, and DFT finished it. No distortion of lower symmetry was looked for, except any that an order of spins or orbitals brings, so the crystal may be unstable against one.", "The values with spin–orbit coupling rest on a further run, with no atom moved and the spins started along c. All the others leave it out. In our tests on six compounds, our DFT code and VASP differed by 0.01 eV per atom on average in the coupling's effect on the formation energy.", "The hull is built from a list of measured and predicted phases of these elements, in the same method. Most of those were relaxed by a learned potential and then loosely by DFT, which in a few left the potential's cell as it was.", "The states at the Fermi level are averaged over about 0.1 eV.", "The formation energy is relative to fcc Yb, hcp Mg and diamond Si.", "Our list of phases has no other structure of this formula, so none was compared.", "r²SCAN binds trivalent Yb too weakly, by about 0.6 eV for each Yb atom beyond its usual error, and divalent YbCl₂ by 0.4, in our tests against measurement. It also puts Yb's filled 4f levels too high, which narrows the gap of a compound of divalent Yb or closes it."], "caution": "Some of these results are doubtful; see the notes after them.", "structure": {"cell": {"a": 7.148, "c": 4.251}, "sites": [["Yb", "4g", 0.1761, 0.6761, 0], ["Mg", "2b", 0, 0, 0.5], ["Si", "4h", 0.383, 0.883, 0.5]], "relaxed_in": "r²SCAN", "before_relaxation": {"source": "a calculated one from the Materials Project", "space_group": "P4/mbm", "cell": {"a": 7.184, "c": 4.505}, "sites": [["Yb", "4g", 0.1738, 0.6738, 0], ["Mg", "2b", 0, 0, 0.5], ["Si", "4h", 0.3819, 0.8819, 0.5]]}}, "values": {"formation_energy_eV_per_atom": -0.602, "energy_above_hull_meV_per_atom": 17, "cohesive_energy_eV_per_atom": 3.62, "band_gap_eV": 0.0, "states_at_fermi_level_per_eV_per_atom": 1.47, "unenhanced_sommerfeld_coefficient_mJ_per_K2_per_mol_of_atoms": 3.47, "density_g_per_cm3": 6.52, "volume_Å3_per_atom": 21.72, "magnetic_order": "antiferromagnetic", "kind_of_order_is_decided_in_this_method": true, "net_moment_μB_per_formula_unit": 0.0, "formation_energy_with_spin_orbit_eV_per_atom": -0.629, "band_gap_with_spin_orbit_eV": 0.0, "states_at_fermi_level_with_spin_orbit_per_eV_per_atom": 2.13, "dimensions_of_bonding": 3, "is_polar": false, "nearest_neighbours_Å": {"Si–Si": 2.37, "Mg–Si": 2.86, "Yb–Si": 2.98}, "neighbours": {"Yb": "6 Si (2 at 2.98 and 4 at 3.01 Å), 4 Mg at 3.39 Å and 1 Yb at 3.56 Å", "Mg": "4 Si at 2.86 Å and 8 Yb at 3.39 Å", "Si": "1 Si at 2.37 Å, 2 Mg at 2.86 Å and 6 Yb (2 at 2.98 and 4 at 3.01 Å)"}, "lowest_mixture_of_other_formulas": [{"formula": "YbMgSi", "space_group": "P-62m", "share_of_atoms": 0.6, "formation_energy_eV_per_atom": -0.543, "structure_is_by_analogy": true}, {"formula": "YbSi", "space_group": "Cmcm", "share_of_atoms": 0.4, "formation_energy_eV_per_atom": -0.732, "structure_is_from": "the Materials Project"}], "energy_above_that_mixture_meV_per_atom": 17}, "notes_on_the_results": {"notes": ["The relaxed crystal is itself among the listed phases, one from the Materials Project, and the Materials Project or the COD lists a sample in its space group.", "DFT often gives a metal weak moments that the real one lacks, so this one's may not be real.", "Spin–orbit coupling's change in the states at the Fermi level is so large that it may come from a sharp peak in the density of states, and is then unreliable.", "Spin–orbit coupling takes its largest spin moment from 0.32 to 0.21 μB."]}, "run_times": {"relaxation_and_ground_state": ["Our DFT code, r²SCAN single point, 8 runs: from 6 s (10 atoms, 144 k-points, light settings) to 7.8 min (10 atoms, 144 k-points, spin-polarised, light settings) on 4 vCPUs (AMD EPYC), summing to 17 min.", "Our DFT code, r²SCAN single point, 8 runs (spin-polarised): from 20 s (20 atoms, 72 k-points, light settings) to 5.6 min (10 atoms, 400 k-points) on 16 vCPUs (AMD EPYC), summing to 17 min.", "Our DFT code, r²SCAN relaxation (10 atoms, 160 k-points, spin-polarised, 5 steps): 79 s on 16 vCPUs (AMD EPYC).", "Our DFT code, r²SCAN single point with band energies (10 atoms, 400 k-points, bands at 206 k-points, spin-polarised): 2.2 min on 16 vCPUs (AMD EPYC).", "Our DFT code, r²SCAN single point with density of states (10 atoms, 108 k-points, 864-point k-mesh for the density of states, spin-polarised): 78 s on 16 vCPUs (AMD EPYC).", "Our DFT code, r²SCAN+SOC single point with density of states (10 atoms, 108 k-points, 864-point k-mesh for the density of states): 5.5 min on 16 vCPUs (AMD EPYC).", "Together these used 8.5 vCPU-hours."]}}